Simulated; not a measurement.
{"formula": "La5Si4", "space_group": "P4_12_12", "property": "surface energy and work function", "of": {"face": "(1 1 0)", "terminations": ["2 La, with 2 Si at 0.14 Å beneath it as cut", "2 Si, with 2 La at 0.45 Å beneath it as cut"]}, "method": {"name": "r²SCAN on a slab", "program": "dft", "known_error": "In our r²SCAN tests on four faces of Fe and Ni, work functions were 0.25 to 1.0 eV too low, and Fe's mean surface energy matched measurement; other magnets' are untested."}, "notes": ["Those differ slightly, which adds to the error of any difference between the runs, and can by itself fail a check.", "The slab was started in the crystal's magnetic order, and no other was tried at the face.", "The surface stress is rough: in our test on one face of a metal, it went from 0.8 to 1.9 N/m with the mesh and the thickness.", "The cut breaks 16.7 La–Si (3.05 to 3.42 Å) and 10.0 La–La (3.61 to 4.13 Å) bonds per nm², for the two new faces together.", "The slab's two sides differ, so its energy and stress are their means, and any pair of numbers is in the order of the terminations.", "The slab is bare and stoichiometric. A learned potential (PET-OMat) chose its cut and starting positions, from which r²SCAN relaxed it, with its middle held. A reconstruction may have been missed, and no other thickness was tried."], "caution": "The crystal's structure or ground state is in some doubt; see the notes after the results.", "values": {"mean_surface_energy_J_per_m2": 0.93, "work_function_eV": [2.48, 2.69], "mean_tensile_surface_stress_averaged_over_directions_N_per_m": 1.5, "outer_atoms_move_out_from_slab_middle_A": [{"La": -0.2}, {"Si": -0.36}]}, "structure": {"cell": {"a": 8.048, "c": 15.755}, "sites": [["La", "4a", 0.1924, 0.1924, 0], ["La", "8b", 0.011, 0.6206, 0.697], ["La", "8b", 0.0225, 0.1261, 0.6255], ["Si", "8b", 0.0797, 0.2895, 0.809], ["Si", "8b", 0.1705, 0.8042, 0.9565]], "relaxed_in": "r²SCAN", "starting_structure": "a measured one from the Crystallography Open Database", "slab": {"atoms": 72, "thickness_A": 11.4, "surface_cell": {"a": 11.38, "b": 15.76, "gamma": 90.0}}}, "ground_state": {"method": "r²SCAN", "program": "dft", "energy_above_hull_meV_per_atom": 6, "magnetic_order": "ferromagnetic", "kind_of_order_is_decided_in_this_method": false}, "notes_on_the_results": {"notes": ["Another cut of this face gives 0.93 J/m².", "The remaining notes are on the crystal's structure and ground state.", "The magnetic order is undecided, since the lowest states are too close to rank with confidence. DFT often gives a metal weak moments that the real one lacks, so this one's may not be real."]}, "run_times": {"this_property": ["The learned potential PET-OMat, first guess at the structure, which DFT may not use (36 atoms): 10 s on 4 vCPUs (Intel Xeon).", "The learned potential PET-OMat, screening and relaxations of candidate slabs, 4 runs: from 74 s (at most 96 atoms, 1 face) to 3.4 min (at most 177 atoms, 7 faces) on 16 vCPUs (AMD EPYC), summing to 8.3 min.", "r²SCAN relaxation in a fixed cell, 3 runs (spin-polarised, cell with vacuum): from 12 s (36 atoms, 25 k-points, 6 steps) to 35 s (72 atoms, 12 k-points, 8 steps) on one H100 GPU, summing to 67 s.", "r²SCAN single point, 2 runs (spin-polarised): 21 s (72 atoms, 20 k-points, cell with vacuum) and 24 s (36 atoms, 240 k-points) on one H100 GPU.", "r²SCAN single point (36 atoms, 245 k-points, spin-polarised): 4.0 min on 16 vCPUs (AMD EPYC).", "r²SCAN single point, 2 runs (spin-polarised, cell with vacuum): 11 s (36 atoms, 49 k-points) and 27 s (72 atoms, 20 k-points) on one H100 GPU.", "r²SCAN single point, 4 runs (72 atoms, spin-polarised): from 6.7 min (140 k-points) to 14 min (28 k-points, cell with vacuum) on 32 vCPUs, summing to 40 min.", "r²SCAN single point (36 atoms, 252 k-points, spin-polarised): 7.7 min on 16 vCPUs (AMD EPYC).", "r²SCAN relaxation in a fixed cell, 3 runs (72 atoms, 15 k-points, spin-polarised, cell with vacuum): from 2.3 h (6 steps) to 4.1 h (5 steps) on 16 vCPUs (AMD EPYC), summing to 10 h.", "Together these used 190 vCPU-hours and 2.5 min of an H100.", "These runs were for 6 cuts of its faces together."]}}